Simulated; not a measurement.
{"formula": "AuZn6Ga12", "space_group": "R-3", "property": "Bader charges", "method": {"name": "r²SCAN, with Bader's analysis of the density", "program": "our DFT code", "known_error": "In our tests on over 100 crystals, our DFT code's and VASP's mean charges of an element differed by 0.01 e in the median, and by about 0.3 e at most, in perchlorates, where our DFT code's match a calculation with all the electrons."}, "notes": ["Sites are numbered by element in the order of the structure's list, and are given only where an element's atoms differ by 0.05 e or more.", "A Bader charge is not an oxidation state: in a salt it's usually smaller, and in an alloy it also counts how the atoms share the space.", "Our own script averages the atoms' charges, and gives any maximum of the density on a bond between two like atoms of a non-metal or metalloid to those atoms.", "Electrons between the atoms, as in an electride, count as an atom's unless the density has a maximum there.", "The values leave out spin–orbit coupling."], "structure": {"cell": {"a": 10.695, "c": 10.161}, "sites": [["Au", "3a", 0, 0, 0], ["Zn", "18f", 0.0329, 0.1582, 0.6881], ["Ga", "18f", 0.057, 0.2663, 0.4333], ["Ga", "18f", 0.0615, 0.2598, 0.9279]], "relaxed_in": "r²SCAN", "starting_structure": "a calculated one from the Alexandria database"}, "values": {"mean_charges_e": {"Au": -0.82, "Zn": 0.05, "Ga": 0.04}, "charges_of_unlike_sites_e": {"Ga1": -0.04, "Ga2": 0.12}, "mean_basin_volumes_Å3": {"Au": 24.9, "Zn": 15.8, "Ga": 18.0}}, "ground_state": {"method": "r²SCAN", "program": "our DFT code", "energy_above_hull_meV_per_atom": 70, "magnetic_order": "none"}, "run_times": {"this_property": ["Our DFT code, r²SCAN single point with Bader charges (19 atoms, 275 k-points): 45 s on 16 vCPUs (Intel Xeon)."]}}